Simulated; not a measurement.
{"formula": "K3TiOF5", "space_group": "Cm", "property": "relaxed structure and formation energy", "method": {"name": "r²SCAN", "program": "dft", "known_error": "On oxides and halides in our tests, it missed measured formation enthalpies by 0.07 eV per atom and volumes by 1% on average. Its competing phases and elements may have used any of our builds. Put on one zero, their energies agreed within 0.13 meV per atom in nine of ten, but about one magnetic run in fifty ended in another state."}, "notes": ["A learned potential took the relaxation's first steps, and DFT finished it. No distortion of lower symmetry was looked for, except any that an order of spins or orbitals brings, so the crystal may be unstable against one.", "The hull is built from a list of measured and predicted phases of these elements, in the same method. Most of those were relaxed by a learned potential and then loosely by DFT, which in a few left the potential's cell as it was.", "In our tests the cohesive energies of 22 transition metals missed by 0.4 eV per atom on average, and a compound carries its elements' errors in proportion.", "A label such as K1 counts that element's sites, in the structure's order.", "The formation energy is relative to bcc K, ω-Ti (lower in r²SCAN than its usual form), O₂ molecules and F₂ molecules.", "Our list of phases has no other structure of this formula, so none was compared.", "In a wide-gap oxide of Ti, V, Nb, Ta, Mo or W, the gap in r²SCAN is typically 0 to 15% below the measured edge of absorption, by our tests."], "values": {"formation_energy_eV_per_atom": -3.275, "energy_above_hull_meV_per_atom": 22, "cohesive_energy_eV_per_atom": 4.72, "band_gap_eV": 4.73, "gap_is_direct": true, "least_direct_gap_eV": 4.73, "density_g_per_cm3": 2.78, "volume_Å3_per_atom": 16.52, "magnetic_order": "none", "dimensions_of_bonding": 3, "is_polar": true, "nearest_neighbours_Å": {"Ti–O": 1.7, "Ti–F": 1.93, "K–F": 2.54}, "neighbours": {"K1": "8 F at 2.65 to 3.23 Å and 1 O at 2.70 Å [2 more F at 3.73 Å]", "K2": "5 F (2 at 2.54, 2 at 2.55 and 1 at 2.56 Å) and 1 O at 2.68 Å [KF₅O octahedron, angles 81 to 99°]", "K3": "7 F (1 at 2.64, 4 at 2.74 and 2 at 3.37 Å) and 2 O at 3.09 Å [3 more F at 3.61 to 3.70 Å]", "Ti": "1 O at 1.70 Å and 5 F (2 at 1.93, 2 at 1.94 and 1 at 2.11 Å) [TiOF₅ octahedron, uneven bonds, angles 83 to 97°]", "O": "1 Ti at 1.70 Å and 4 K (1 at 2.68, 1 at 2.70 and 2 at 3.09 Å)", "F1": "1 Ti at 2.11 Å and 4 K (1 at 2.56, 1 at 2.64 and 2 at 3.08 Å)", "F2 and F3": "1 Ti at 1.93 to 1.94 Å and 4 K (3 at 2.54 to 2.86 and 1 at 3.23 to 3.37 Å)"}, "shortest_distances_of_other_pairs_Å": {"K–Ti": 3.61, "K–K": 3.7}, "lowest_mixture_of_other_formulas": [{"formula": "K2TiOF4", "space_group": "Pbcn", "share_of_atoms": 0.8, "formation_energy_eV_per_atom": -3.39, "structure_is_from": "the Materials Project"}, {"formula": "KF", "space_group": "Fm-3m", "share_of_atoms": 0.2, "formation_energy_eV_per_atom": -2.929, "structure_is_from": "the Materials Project"}], "energy_above_that_mixture_meV_per_atom": 22}, "structure": {"cell": {"a": 10.462, "b": 6.015, "c": 6.291, "beta": 123.41}, "sites": [["K", "2a", 0, 0, 0], ["K", "2a", 0.2411, 0, 0.7342], ["K", "2a", 0.4848, 0, 0.4758], ["Ti", "2a", 0.7565, 0, 0.2616], ["O", "2a", 0.9383, 0, 0.5236], ["F", "2a", 0.5309, 0, 0.9335], ["F", "4b", 0.1765, 0.2759, 0.3803], ["F", "4b", 0.2889, 0.2732, 0.0779]], "relaxed_in": "r²SCAN", "before_relaxation": {"source": "a calculated one from the Alexandria database", "space_group": "Cm", "cell": {"a": 10.69, "b": 6.169, "c": 6.35, "beta": 123.79}, "sites": [["K", "2a", 0, 0, 0], ["K", "2a", 0.2418, 0, 0.734], ["K", "2a", 0.4874, 0, 0.4754], ["Ti", "2a", 0.7569, 0, 0.2599], ["O", "2a", 0.9383, 0, 0.523], ["F", "2a", 0.5308, 0, 0.9295], ["F", "4b", 0.1793, 0.2784, 0.3812], ["F", "4b", 0.2891, 0.2764, 0.0756]]}}, "notes_on_the_results": {"notes": ["No moments survive from a start with parallel spins.", "The band gap is direct, at Γ. The valence bands are as high at the zone-boundary point k = (0, 0, 0.5), to within 0.01 eV. Here k is in the reciprocal axes of the conventional cell."]}, "run_times": {"relaxation_and_ground_state": ["The learned potential PET-MAD, first guess at the structure, which DFT may not use (10 atoms): 12 s on 4 vCPUs (AMD EPYC).", "r²SCAN single point, 2 runs (10 atoms): 19 s (60 k-points, spin-polarised) and 34 s (6×6×6 k-mesh) on 4 vCPUs (Intel Xeon).", "r²SCAN relaxation (10 atoms, 60 k-points, 5 steps): 27 s on 4 vCPUs (Intel Xeon).", "r²SCAN single point with band energies, 2 runs (10 atoms, 60 k-points): 23 s (bands at 58 k-points) and 35 s (bands at 116 k-points) on 4 vCPUs (Intel Xeon).", "Together these used 10 vCPU-minutes."]}}